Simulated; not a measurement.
{"material": "amorphous C₅₀Si₅₀ at 2.513 g/cm³", "family": "covalent amorphous films", "design": {"base": "Si", "second": "C", "second_percent": 50, "third": null, "third_percent": 0, "fourth": null, "fourth_percent": 0, "packing": 97}, "nominal_atomic_percent": {"C": 50.0, "Si": 50.0}, "method": "One cell of this glass, which learned potentials quenched from the melt and DFT then relaxed. One cell's values scatter about the glass's. Springs hindered gas molecules from forming while it was hot, and where there is Si they also hinder any O from bonding to C or H. The density is an input. So fast a quench leaves far more dangling bonds than a real film has, and the composition may really crystallise or unmix. VASP then calculated the cells in r²SCAN+rVV10 at one k-point, without spin. A cell counts as relaxed if no force is over 0.15 eV/Å. A learned potential proposes how the ions follow a strain or a field, and directions in which it slides are pinned. That can leave one cell's modulus a fifth too high. The moduli are Voigt's averages, an upper bound. Neighbours are counted within 0.4 Å of the sum of their covalent radii but not across four-membered rings, and their means are over the atoms other than hydrogen. The mean bond length averages each kind of bond's median, and leaves out bonds to hydrogen. The formation energy is from the elements' crystals and molecules, whose runs had their own cutoff and k-meshes, with no correction. The electrons' responses are plain r²SCAN's. The spectrum is of independent electrons on a finer mesh, with the empty bands raised by HSE06's shift. The index is at 633 nm, from ε∞ in a finite field, with that spectrum's dispersion. A defect's absorption can pull a cell's index below √ε∞.", "check_against_measurements": {"summary": "Against measurements on deposited films, at their measured densities, this method's mean error, and its root-mean-square error in a change, were: Young's modulus 15% high and 31% (9 cases, and 4 with no value); index 31% high and 76% (10 cases, and 7 with no value); dielectric constant κ 4% low and 23% (13 cases, and 1 with no value). Over amorphous materials of all sorts, they were 1% high and 2% for 50 bond lengths, and 1% high and 13% for 53 coordination numbers. The index did no better than predicting no change. No formation energy or thermal conductivity was compared.", "properties": {"Young's modulus": {"bar": "missed, with an error in a change of 31%, against a bar of 22% and 143% for predicting no change", "least_change_taken_as_resolved": "37%"}, "dielectric constant κ": {"bar": "missed, with an error in a change of 23%, against a bar of 15% and 40% for predicting no change", "least_change_taken_as_resolved": "27%"}, "mean bond length": {"bar": "missed, with an error in a change of 2.7% among films, against a bar of 2% and 22% for predicting no change", "least_change_taken_as_resolved": "4%"}, "mean coordination number": {"bar": "missed, with an error in a change of 13% (15% among films), against a bar of 10% and 69% for predicting no change", "least_change_taken_as_resolved": "17%"}}, "failed": {"refractive index": "an error in a change of 76%, against a bar of 3.5% and 18% for predicting no change"}}, "atoms_in_the_cell": {"C": 50, "Si": 50}, "density_g_per_cm3": 2.513, "youngs_modulus_gpa": 221.865, "mean_coordination": 3.92, "mean_bond_length_angstrom": 1.973, "formation_energy_ev_per_atom": 0.272, "pressure_gpa": -18.739, "bulk_modulus_gpa": 85.907, "shear_modulus_gpa": 103.718, "hse06_gap_between_levels_at_gamma_ev": 0.444, "failures": ["It gave no response to a field. Its gap in r²SCAN is under 0.25 eV, which is too narrow for a finite field."], "structure_from_the_learned_potential": {"cubic_cell_side_angstrom": 10.983, "positions_angstrom": {"C": [[5.718, 6.139, 0.846], [5.537, 9.376, 6.365], [4.903, 3.586, 2.452], [7.989, 10.93, 7.54], [8.912, 3.023, 7.154], [0.444, 7.665, 7.86], [10.78, 5.722, 2.085], [7.23, 5.181, 8.872], [1.882, 9.742, 2.635], [10.48, 0.581, 5.346], [6.753, 1.615, 2.022], [6.178, 6.081, 6.033], [0.132, 3.656, 4.873], [4.046, 4.301, 8.138], [3.517, 7.078, 6.168], [7.794, 9.891, 4.24], [3.308, 9.097, 8.644], [8.473, 6.865, 0.319], [2.991, 4.709, 5.001], [2.158, 2.77, 9.952], [4.85, 10.959, 3.305], [7.093, 9.41, 1.48], [9.133, 5.826, 6.173], [3.086, 6.202, 2.553], [5.198, 8.099, 3.747], [1.982, 6.09, 10.327], [3.099, 1.616, 9.297], [9.412, 9.726, 9.984], [10.271, 4.504, 9.819], [8.327, 8.201, 7.126], [0.763, 10.929, 8.118], [6.023, 2.369, 7.582], [4.159, 8.813, 0.766], [10.56, 8.277, 4.648], [2.396, 1.975, 6.401], [10.051, 9.059, 2.063], [3.543, 1.07, 1.08], [1.787, 3.709, 2.022], [8.004, 6.747, 3.287], [7.967, 4.17, 1.399], [8.29, 1.98, 9.944], [5.645, 3.049, 10.524], [0.749, 4.369, 7.523], [6.495, 8.43, 9.456], [7.422, 3.694, 4.606], [1.377, 9.43, 10.526], [2.395, 9.715, 5.641], [10.801, 1.163, 8.517], [5.642, 10.977, 9.702], [0.31, 0.822, 0.616]], "Si": [[7.001, 8.401, 3.242], [5.217, 7.619, 5.578], [3.104, 4.552, 9.913], [4.864, 4.395, 0.644], [0.564, 3.051, 8.93], [1.412, 0.354, 6.286], [1.479, 8.832, 4.2], [6.958, 1.04, 8.708], [3.502, 10.305, 1.949], [6.772, 10.862, 2.751], [7.695, 5.565, 4.851], [7.266, 2.994, 6.284], [9.689, 9.847, 4.037], [10.144, 4.288, 6.4], [9.963, 7.337, 3.007], [2.626, 6.573, 4.474], [6.909, 6.648, 10.198], [5.87, 9.428, 10.972], [4.535, 1.381, 10.438], [3.714, 2.375, 7.63], [2.461, 8.358, 7.073], [4.211, 5.355, 6.474], [8.143, 9.304, 8.65], [5.793, 3.868, 8.779], [9.548, 5.228, 0.58], [5.15, 9.441, 8.373], [9.501, 1.117, 7.114], [7.612, 6.333, 7.267], [4.367, 9.889, 4.812], [9.932, 0.772, 10.211], [1.655, 5.614, 1.351], [1.728, 3.623, 5.931], [8.803, 8.818, 0.689], [0.12, 9.238, 9.086], [7.288, 2.616, 0.422], [7.413, 5.959, 1.633], [0.636, 9.995, 1.295], [1.807, 2.06, 0.781], [7.376, 9.713, 6.151], [2.814, 8.275, 10.374], [8.709, 3.727, 9.009], [4.508, 7.326, 1.976], [2.257, 10.722, 9.235], [0.592, 5.834, 8.857], [0.228, 4.071, 3.019], [10.33, 2.101, 4.223], [3.346, 4.369, 3.111], [10.004, 7.556, 6.409], [6.913, 3.319, 2.887], [4.825, 1.679, 2.323]]}}, "structure_relaxed_by_dft": {"cubic_cell_side_angstrom": 10.983, "positions_angstrom": {"C": [[5.716, 6.16, 0.847], [5.529, 9.383, 6.375], [4.905, 3.605, 2.448], [7.998, 10.928, 7.538], [8.901, 3.019, 7.155], [0.451, 7.668, 7.857], [10.786, 5.727, 2.082], [7.236, 5.165, 8.875], [1.873, 9.769, 2.645], [10.475, 0.561, 5.354], [6.743, 1.627, 2.017], [6.18, 6.079, 6.036], [0.144, 3.643, 4.867], [4.048, 4.305, 8.142], [3.504, 7.075, 6.191], [7.79, 9.888, 4.245], [3.299, 9.102, 8.66], [8.488, 6.863, 0.309], [2.993, 4.708, 4.992], [2.161, 2.764, 9.945], [4.857, 10.976, 3.304], [7.091, 9.411, 1.483], [9.144, 5.824, 6.172], [3.073, 6.208, 2.544], [5.183, 8.132, 3.77], [1.971, 6.104, 10.331], [3.11, 1.617, 9.281], [9.398, 9.74, 9.995], [10.275, 4.503, 9.818], [8.321, 8.188, 7.148], [0.768, 10.938, 8.117], [5.992, 2.342, 7.567], [4.149, 8.831, 0.774], [10.565, 8.25, 4.647], [2.431, 1.962, 6.365], [10.042, 9.063, 2.08], [3.543, 1.088, 1.075], [1.795, 3.714, 1.993], [7.996, 6.748, 3.292], [7.977, 4.168, 1.405], [8.287, 1.974, 9.947], [5.644, 3.047, 10.516], [0.751, 4.348, 7.523], [6.486, 8.429, 9.449], [7.409, 3.697, 4.612], [1.334, 9.435, 10.544], [2.389, 9.705, 5.649], [10.813, 1.16, 8.537], [5.643, 10.971, 9.703], [0.309, 0.822, 0.632]], "Si": [[6.995, 8.403, 3.254], [5.216, 7.612, 5.604], [3.102, 4.551, 9.915], [4.866, 4.403, 0.633], [0.561, 3.051, 8.946], [1.421, 0.341, 6.269], [1.473, 8.814, 4.217], [6.955, 1.034, 8.708], [3.523, 10.32, 1.944], [6.777, 10.871, 2.744], [7.7, 5.574, 4.854], [7.247, 2.987, 6.282], [9.684, 9.83, 4.042], [10.141, 4.272, 6.401], [9.955, 7.323, 3.011], [2.635, 6.585, 4.476], [6.916, 6.647, 10.188], [5.867, 9.427, 10.98], [4.541, 1.392, 10.43], [3.776, 2.37, 7.618], [2.437, 8.348, 7.098], [4.2, 5.348, 6.473], [8.139, 9.312, 8.654], [5.79, 3.864, 8.774], [9.556, 5.227, 0.581], [5.144, 9.436, 8.377], [9.499, 1.105, 7.12], [7.624, 6.327, 7.276], [4.394, 9.859, 4.791], [9.875, 0.763, 10.192], [1.657, 5.617, 1.325], [1.735, 3.631, 5.934], [8.792, 8.82, 0.693], [0.107, 9.247, 9.074], [7.278, 2.626, 0.419], [7.415, 5.969, 1.628], [0.622, 9.973, 1.285], [1.851, 2.097, 0.785], [7.375, 9.703, 6.162], [2.803, 8.288, 10.387], [8.705, 3.724, 9.007], [4.504, 7.326, 1.968], [2.283, 10.736, 9.206], [0.585, 5.839, 8.862], [0.24, 4.072, 3.011], [10.405, 2.065, 4.209], [3.349, 4.383, 3.101], [10.01, 7.546, 6.418], [6.899, 3.339, 2.88], [4.822, 1.691, 2.333]]}}, "run_times": ["melt and quenches on learned NEPs in LAMMPS, and an anneal on PET-MAD-S 1.6, 6 runs (100 atoms): 5,271 to 5,611 s each on 4 vCPUs (AMD EPYC).", "r²SCAN+rVV10 relaxation in VASP, 6 runs (100 atoms): 295 to 1,295 s each on 16 vCPUs (AMD EPYC, Intel Xeon).", "r²SCAN response to a field in VASP, 3 runs (100 atoms): 656 to 1,619 s each on 16 vCPUs (AMD EPYC, Intel Xeon).", "r²SCAN+rVV10 force constants in VASP, 3 runs (100 atoms): 618 to 706 s each on 16 vCPUs (AMD EPYC).", "r²SCAN+rVV10 elastic constants in VASP, 6 runs (100 atoms): 571 to 2,318 s each on 16 vCPUs (AMD EPYC, Intel Xeon).", "HSE06 levels in VASP, 4 runs (100 atoms): 95 to 663 s each on 16 vCPUs (AMD EPYC).", "r²SCAN optical spectrum in VASP, 4 runs (100 atoms): 458 to 508 s each on 16 vCPUs (AMD EPYC, Intel Xeon).", "r²SCAN response to a field in VASP, with no result: 82 s on 16 vCPUs (AMD EPYC)."]}